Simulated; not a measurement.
{"material": "amorphous Ge₁₈Se₇₀Te₁₂", "nominal_atomic_percent": {"Ge": 18.0, "Se": 70.0, "Te": 12.0}, "how_its_cells_were_made": "A learned potential (a NEP) cooled 6 melts of about 100 atoms (starting temperature 1200 K) at 0.7 K/ps, under 0.3 GPa, and another, PET-MAD, annealed them. VASP, in r²SCAN+rVV10 without spin, then relaxed each glass's atoms and volume at 0 K. The melts were cooled under a load, which was chosen to bring six trial glasses near their measured densities. So fast a quench leaves more disorder than a real glass has, and the composition may really crystallise or unmix.", "cell": "Number 5 of 6. One cell's values scatter about the glass's.", "atoms_in_the_cell": {"Ge": 18, "Se": 70, "Te": 12}, "structure": {"method": "A learned potential's quench, last relaxed in r²SCAN+rVV10 by our DFT code.", "cubic_cell_side_angstrom": 14.742, "positions_angstrom": {"Ge": [[14.07, 3.01, 4.08], [0.39, 7.33, 13.62], [7.85, 0.01, 14.67], [10.69, 14.36, 13.62], [0.48, 5.68, 2.18], [12.63, 12.85, 11.02], [12.22, 1.72, 11.23], [8.76, 5.57, 0.24], [9.81, 9.99, 7.37], [11.38, 6.86, 8.35], [2.37, 4.25, 14.19], [8.44, 6.87, 6.35], [5.62, 0.94, 2.43], [7.13, 7.29, 3.06], [8.67, 9.25, 0.55], [1.59, 10.64, 7.98], [2.24, 10.54, 13.83], [5.24, 1.8, 5.97]], "Se": [[14.66, 10.99, 14.1], [11.13, 12.35, 4.67], [1.51, 2.02, 14.0], [6.67, 0.88, 7.65], [3.44, 11.11, 1.07], [0.49, 9.81, 3.26], [14.38, 0.64, 3.99], [6.71, 13.56, 2.81], [6.63, 9.21, 1.81], [12.01, 3.32, 5.27], [2.71, 5.21, 1.57], [9.93, 2.94, 2.35], [4.13, 3.57, 7.11], [0.14, 13.39, 11.55], [10.66, 4.6, 3.84], [4.51, 4.81, 13.33], [7.95, 8.61, 7.87], [12.8, 12.77, 1.75], [1.19, 4.01, 5.18], [11.4, 12.19, 12.95], [10.9, 14.65, 5.38], [9.9, 14.56, 1.11], [10.43, 7.41, 10.48], [10.38, 3.81, 0.24], [10.08, 11.31, 9.32], [3.19, 0.5, 14.52], [13.84, 3.77, 1.87], [0.25, 12.7, 1.0], [2.56, 8.24, 13.32], [2.86, 1.97, 8.36], [5.98, 11.96, 7.06], [9.24, 11.12, 5.3], [12.54, 1.1, 13.48], [10.45, 3.29, 11.16], [0.59, 5.11, 12.84], [9.9, 5.28, 7.32], [10.14, 7.43, 0.82], [6.44, 5.62, 6.09], [14.28, 2.62, 10.48], [0.73, 9.28, 9.76], [14.41, 11.22, 6.73], [1.82, 1.1, 6.44], [14.14, 7.43, 1.03], [11.57, 14.65, 9.82], [7.0, 5.29, 1.79], [5.32, 11.14, 12.35], [3.27, 0.48, 2.15], [7.04, 11.82, 9.22], [2.71, 7.29, 7.63], [6.5, 12.88, 0.56], [2.76, 12.64, 8.57], [3.29, 9.42, 6.81], [6.35, 2.55, 4.03], [11.74, 8.71, 6.87], [6.55, 1.9, 0.46], [13.6, 5.99, 8.36], [3.68, 0.03, 5.44], [13.48, 8.35, 12.3], [7.99, 5.64, 12.74], [5.39, 7.18, 4.66], [9.75, 11.16, 1.43], [3.09, 11.92, 12.11], [12.48, 10.96, 9.62], [5.81, 2.69, 10.47], [5.89, 10.09, 10.32], [9.19, 7.61, 4.22], [2.59, 7.81, 9.9], [7.43, 4.06, 9.31], [8.19, 9.53, 12.99], [8.66, 0.13, 12.46]], "Te": [[2.82, 9.13, 2.51], [0.55, 6.43, 4.64], [13.39, 3.46, 8.22], [13.26, 0.12, 6.24], [12.08, 10.29, 2.09], [12.05, 6.17, 11.92], [9.1, 2.22, 9.17], [0.85, 11.93, 4.63], [0.89, 14.22, 9.23], [4.0, 4.36, 10.87], [6.47, 7.65, 12.98], [7.71, 13.66, 6.38]]}}, "density": {"method": "The volume that VASP's r²SCAN+rVV10 gave after the learned potential's quench.", "known_error": "It was about 4% under the measured density in 32 chalcogenide glasses and films.", "g_per_cm3": 4.34}, "thermal_conductivity": {"method": "Calculated by the harmonic theory of Allen and Feldman, in r²SCAN+rVV10 without spin, by our plane-wave PAW DFT code. That relaxed the cell's atoms again at its volume, to 0.003 eV/Å, and found its force constants by perturbation theory, at 300 eV and Γ. They were interpolated to 4×4×4 wavevectors, with the long-ranged forces of the Born charges. A mode's diffusivity sums its couplings to the others by the heat flux, and we gave that sum's delta function a Gaussian's standard deviation of 0.35 meV, which is four spacings of the lower half of the modes. The modes have Bose–Einstein statistics, and the structure is frozen at every temperature. Anharmonicity, the long free paths of sound waves, any electrons' heat and a film's interfaces are left out.", "known_error": "It usually reads low, and it failed its check on changes. For about 35 chalcogenide glasses and films at room temperature, it gave a median of about 0.75 of the measured value, and 0.6 to 1.15 for eight in ten. Most bulk selenides read about 0.7, as did Ge₂Sb₂Te₅, the best-measured film, while one laboratory's films and two Te-rich glasses mostly read high. It followed the changes among bulk Ge–Ga–Se glasses, but among like tellurides it did worse than assuming none. Other temperatures are unchecked, and many such glasses soften or crystallise below 600 K.", "at_300_k_w_per_m_k": 0.12, "along_x_y_and_z_at_300_k_w_per_m_k": [0.114, 0.116, 0.13], "by_temperature_w_per_m_k": {"100 K": 0.11, "150 K": 0.115, "200 K": 0.118, "250 K": 0.119, "300 K": 0.12, "400 K": 0.121, "500 K": 0.121, "600 K": 0.121}}, "dielectric_response": {"method": "Perturbation theory in r²SCAN+rVV10 by our DFT code, on one shifted k-point, with the ions' part from the harmonic modes at Γ. One soft mode can dominate that part in a cell.", "known_error": "These weren't checked against measurements, and defect levels in a quenched cell's gap can inflate them. In 99 chalcogenide cells the electronic constant was a median 6% above that of a method in VASP, and the static one 9%.", "electronic_dielectric_constant": 6.91, "static_dielectric_constant": 8.91, "mean_born_charges_e": {"Ge": 2.4, "Se": -0.75, "Te": 0.78}}, "run_times": ["r²SCAN+rVV10 relaxation, perturbation theory with a field and Allen–Feldman sums in our DFT code (100 atoms): 1,177 s on 16 vCPUs (AMD EPYC)."]}